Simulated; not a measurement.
{"formula": "ScZrCSe", "space_group": "P6_3mc", "property": "optical response and colour of a metal", "method": {"name": "r²SCAN", "program": "dft", "known_error": "In our tests on 21 metals, its reflectance near 633 nm missed the measured one by 4 percentage points in the median, but by 19 to 28 in copper, TiN and AuAl₂, and in an earlier test by 38 in VN."}, "notes": ["The spectrum is that of independent particles, without local fields or spin–orbit coupling. The free electrons' damping isn't calculated, but taken as 0.1 eV. The transitions between bands are smeared by 0.1 eV, and their lifetimes, which would smooth peaks and dips, are left out.", "A reflectance is a flat surface's at normal incidence, and the colour is that of its mirror reflection in daylight. They and ε are means over polarisations. The film is free-standing and has that mean ε, and the sunlight is AM1.5G. The sphere is far smaller than the wavelength, and a value for a range is a mean over photon energy.", "The lowest plasmon is taken as the first energy at which ε₁ rises through zero with an ε₂ under 2, or under 5 if that zero is sharp. The strongest peak of energy loss can lie far higher."], "structure": {"cell": {"a": 3.486, "c": 12.466}, "sites": [["Sc", "2b", "1/3", "2/3", 0], ["Zr", "2b", "1/3", "2/3", 0.3053], ["C", "2a", 0, 0, 0.4003], ["Se", "2b", "1/3", "2/3", 0.6519]], "relaxed_in": "r²SCAN", "starting_structure": "a calculated one from the Open Quantum Materials Database"}, "values": {"unscreened_plasma_energy_of_free_electrons_eV": 3.58, "least_unscreened_plasma_energy_over_polarisations_eV": 1.16, "polarisation_of_plasmon_and_onset": "across c", "lowest_plasmon_eV": 1.07, "interband_onset_eV": null, "width_of_clear_window_above_plasmon_eV": 0.0, "reflectance_percent": {"450 nm": 39, "550 nm": 40, "633 nm": 38, "650 nm": 39}, "permittivity_at_633_nm": {"ε1": 9.2, "ε2": 9.6}, "interband_ε2": {"0.5 eV": 0.03, "0.75 eV": 0.39, "1 eV": 1.3, "1.25 eV": 3.9, "1.5 eV": 7.6, "2 eV": 9.1, "3 eV": 10, "5 eV": 9.7}, "colour_CIELAB": {"L*": 69, "a*": -5, "b*": 0, "C*": 5}, "sunlight_absorbed_by_an_opaque_piece_percent": 59, "daylight_through_a_10_nm_film_percent": 35, "width_of_hyperbolic_range_eV": 0.63, "absorption_of_a_small_sphere_in_water_um2_per_um3": {"400 to 700 nm": 13, "700 to 1350 nm": 7.3}, "mean_interband_ε2_from_800_to_2500_nm": 2.5}, "ground_state": {"method": "r²SCAN", "program": "dft", "energy_above_hull_meV_per_atom": 45, "magnetic_order": "none"}, "notes_on_the_results": {"notes": ["The free electrons' plasma energy is 3.58 eV (4.3 across c and 1.2 along c). The plasmon is given for light polarised across c, where the crystal conducts best. With the transitions between bands, the lowest plasmon lies at 1.07 eV, where that polarisation's ε₁ rises through zero and ε₂, with the free electrons' part, is 3.1. With such a loss a zero counts only if its width is under a fifth of its energy, and this one's width is 0.15 eV, which depends on the assumed damping. By axis, the lowest plasmons are: 1.07 eV across c and none under 8 eV (a zero at 0.31 eV is too damped) along c.", "Up to 8 eV, the mean ε₂ of the transitions between bands has local peaks of 11 at 1.8 eV, 15 at 2.5 eV and 10 at 5.4 eV. For light polarised across c, the ε₂ of the transitions between bands is already over 1 at 0.3 eV, the lowest energy that is looked at, so no onset is given. But it falls under 1 higher up. Counting only energies below 5 eV, it stays there longest from 0.38 eV, and that stretch ends at 0.98 eV. It is over 1 at the plasmon, so no clear window, in which it would stay under 1, opens there.", "At 633 nm, depending on the polarisation, it reflects 37% across c and 41% along c, a contrast of 3 points by the unrounded values.", "Between 0.5 and 5 eV, a small sphere of it in water absorbs with its most prominent peak at 0.99 eV, where its cross-section for each volume is 24 μm² per μm³ and ε is −3.3 + 3.0i for the polarisation that absorbs most. By 5 eV that cross-section has risen further, to 36. The sphere's plasmon needs ε₁ near −3.5 and a small ε₂.", "From 0.36 eV to 0.99 eV the crystal is hyperbolic: ε₁ is negative for one polarisation and positive for another, and in both larger in size than ε₂. The loss matters least at 0.62 eV, where ε is −35 + 7.7i across c and 13 + 0.78i along c. Its lower end is set by the positive ε₁, and just beyond it ε is 2.9 + 3.9i along c. Its upper end is set by the negative ε₁, and just beyond it ε is −2.8 + 2.9i across c."]}, "run_times": {"this_property": ["r²SCAN single point with independent-particle optics (8 atoms, 588 k-points, 104 bands, k·p interpolation between the k-points): 60 s on 4 vCPUs (Intel Xeon)."]}}